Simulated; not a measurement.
{"formula": "LiAlO2", "space_group": "P4_12_12", "property": "relaxed structure and ground state", "method": {"name": "r²SCAN+D4", "program": "dft", "in_general": "The crystal is relaxed with density functional theory in a plane-wave PAW code, using r²SCAN+D4, with spin. That is r²SCAN, a meta-GGA functional, with the D4 correction for dispersion forces. DFT starts from a learned potential's guess (PET-MAD or PET-OMat) where that lies near the starting structure, and from the starting structure too where the guess goes far. A few collinear magnetic orders are tried wherever a moment survives, and the relaxation keeps the starting symmetry unless such an order lowers it. All this is at 0 K, for perfectly ordered crystals, without zero-point energy, spin–orbit coupling or a Hubbard U. D4 adds an attraction between pairs of atoms, whose strength goes by their elements, their numbers of neighbours and their estimated charges, and a term for triples. For many elements the pairs' strength can change abruptly with the number of neighbours, which put steps of up to 40 meV per atom in the energies of their measured crystals as we scaled the cells. Such steps turned up with Be, Na, Mg, K, Ca, Cr, Mn, Fe, Co, Ni, Rb, Sr, Tc, Ru, Pd, In, Sn, Cs, Ba, Eu, Re, Os, Tl and Pb, though seldom with some of them. Smaller ones, of up to about 7 meV per atom, also turned up with some of the other elements, most often Mo and W."}, "structure": {"cell": {"a": 5.143, "c": 6.227}, "sites": [["Li", "4a", 0.1864, 0.1864, 0], ["Al", "4a", 0.8249, 0.8249, 0], ["O", "8b", 0.1656, 0.7925, 0.9792]], "relaxed_in": "r²SCAN+D4", "starting_structure": "a measured one from the Crystallography Open Database", "before_relaxation": {"space_group": "P4_12_12", "cell": {"a": 5.159, "c": 6.27}, "sites": [["Li", "4a", 0.1864, 0.1864, 0], ["Al", "4a", 0.8261, 0.8261, 0], ["O", "8b", 0.1631, 0.7903, 0.9774]]}}, "values": {"volume_Å3_per_atom": 10.3, "density_g_per_cm3": 2.66, "formation_energy_eV_per_atom": -2.985, "band_gap_eV": 5.55, "least_direct_gap_eV": 5.55, "magnetic_order": "none"}, "measured": ["Measured at 345 K: a = 5.159 Å and c = 6.270 Å (Wiedemann et al., Chemistry of Materials, 2016; COD 4002659). The relaxed volume is 1.3% smaller. In the measured cell, the relaxed fractional coordinates put every atom within 0.03 Å of its measured place."], "notes_on_the_results": {"notes": ["Relaxed LiAlO₂: space group P4_12_12, 16 atoms in the primitive cell, 10.30 Å³ per atom, 2.66 g/cm³", "Neighbours: Li has 4 O (2 at 1.93 and 2 at 2.03 Å) [LiO₄, with angles of 84, 111 and 123°]. Al has 4 O (2 at 1.75 and 2 at 1.77 Å) [AlO₄ tetrahedron, angles 101 to 112°]. O has 2 Al at 1.75 and 1.77 Å and 2 Li at 1.93 and 2.03 Å. The shortest Li–Al distance is 2.63 Å, Li–Li 3.08 Å and Al–Al 3.10 Å.", "Formation energy: −2.985 eV per atom, from bcc Li (space group Im-3m), fcc Al (space group Fm-3m) and O₂ molecules.", "Magnetism: no moments survive from a start with parallel spins.", "Band gap (r²SCAN+D4): 5.55 eV, direct, at Γ."]}, "run_times": {"this_calculation": ["r²SCAN+D4 single point, 2 runs (16 atoms): 17 s (216 k-points) and 19 s (64 k-points, spin-polarised) on 4 vCPUs (Intel Xeon).", "r²SCAN+D4 relaxation (16 atoms, 64 k-points, 6 steps): 19 s on 4 vCPUs (Intel Xeon).", "r²SCAN+D4 single point with band energies, 2 runs (16 atoms, 64 k-points): 5 s (bands at 3 k-points) and 27 s (bands at 58 k-points) on 4 vCPUs.", "Together these used 5.8 vCPU-minutes."]}}